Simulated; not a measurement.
{"formula": "SrSnSe3", "space_group": "Pnma", "property": "relaxed structure and formation energy", "method": {"name": "r²SCAN+rVV10", "program": "dft"}, "notes": ["A learned potential took the relaxation's first steps, and DFT finished it. No distortion of lower symmetry was looked for, except any that an order of spins or orbitals brings, so the crystal may be unstable against one.", "The values with spin–orbit coupling rest on a further run, with no atom moved. All the others leave it out.", "The hull is built from a list of measured and predicted phases of these elements, in the same method. Most of those were relaxed by a learned potential and then loosely by DFT, which in a few left the potential's cell as it was.", "A label such as Se1 counts that element's sites, in the structure's order.", "The formation energy is relative to fcc Sr (ferromagnetic in r²SCAN+rVV10, unlike the real metal; the moments lower that metal by about 8 meV per Sr atom), grey Sn and trigonal Se.", "Our list of phases has no other structure of this formula, so none was compared."], "caution": "Some of these results are doubtful; see the notes after them.", "values": {"formation_energy_eV_per_atom": -1.219, "energy_above_hull_meV_per_atom": 2, "cohesive_energy_eV_per_atom": 3.92, "band_gap_eV": 0.37, "gap_is_direct": false, "least_direct_gap_eV": 0.7, "density_g_per_cm3": 5.7, "volume_Å3_per_atom": 25.8, "magnetic_order": "none", "formation_energy_with_spin_orbit_eV_per_atom": -1.216, "band_gap_with_spin_orbit_eV": 0.37, "least_direct_gap_with_spin_orbit_eV": 0.68, "dimensions_of_bonding": 3, "is_polar": false, "nearest_neighbours_Å": {"Sn–Se": 2.6, "Sr–Se": 3.19}, "neighbours": {"Sr": "9 Se at 3.19 to 3.47 Å", "Sn": "6 Se at 2.60 to 2.77 Å [SnSe₆ octahedron, angles 84 to 96°]", "Se1": "1 Sn at 2.60 Å and 4 Sr at 3.19 Å", "Se2": "2 Sn at 2.73 Å (96° apart) and 3 Sr (1 at 3.31 and 2 at 3.33 Å)", "Se3": "3 Sn (2 at 2.76 and 1 at 2.77 Å) and 2 Sr at 3.34 and 3.47 Å"}, "lowest_mixture_of_other_formulas": [{"formula": "SnSe2", "space_group": "P-3m1", "share_of_atoms": 0.6, "formation_energy_eV_per_atom": -0.443, "structure_is_from": "the Materials Project"}, {"formula": "SrSe", "space_group": "Fm-3m", "share_of_atoms": 0.4, "formation_energy_eV_per_atom": -2.388, "structure_is_from": "the Materials Project"}], "energy_above_that_mixture_meV_per_atom": 2}, "structure": {"cell": {"a": 8.562, "b": 4.06, "c": 14.845}, "sites": [["Sr", "4c", 0.0824, 0.25, 0.1768], ["Sn", "4c", 0.3275, 0.25, 0.9397], ["Se", "4c", 0.1958, 0.25, 0.7816], ["Se", "4c", 0.3545, 0.25, 0.503], ["Se", "4c", 0.4697, 0.25, 0.1075]], "relaxed_in": "r²SCAN+rVV10", "before_relaxation": {"source": "a guess, made by putting other elements into another crystal's structure, and relaxing or resizing it with learned potentials", "space_group": "Pnma", "cell": {"a": 8.624, "b": 4.082, "c": 14.885}, "sites": [["Sr", "4c", 0.0788, 0.25, 0.1775], ["Sn", "4c", 0.328, 0.25, 0.9409], ["Se", "4c", 0.1991, 0.25, 0.7824], ["Se", "4c", 0.3526, 0.25, 0.5046], ["Se", "4c", 0.4722, 0.25, 0.107]]}}, "notes_on_the_results": {"notes": ["With a gap as narrow as this crystal's, r²SCAN+rVV10 can put the wrong valley lowest, as it does in Ge.", "Through its 9 Se, Sr shares faces with 4 Sr and 1 Sn, edges with 2 Sr and 4 Sn, and corners with 4 Sr and 5 Sn. Through its 6 Se, Sn shares a face with 1 Sr, edges with 4 Sr and 4 Sn, and corners with 5 Sr.", "The relaxed crystal is itself among the listed phases, one built by analogy with a form of SrSnS₃.", "No moments survive from a start with parallel spins.", "The band gap is indirect, from a point near k = (0, 0.2, 0.02) to a point near k = (0.21, 0, 0). The least direct gap lies at a point near k = (0.18, 0, 0). Here k is in the reciprocal axes of the conventional cell.", "In r²SCAN+rVV10, a gap as narrow as this crystal's is often half the real one, or less."], "on_the_method": {"known_error": "On compounds with a large volume per atom in our tests, it missed measured formation enthalpies by 0.06 eV per atom and volumes by 1.7% on average. Its competing phases and elements may have used any of our builds. Put on one zero, their energies agreed within 0.13 meV per atom in nine of ten, but about one magnetic run in fifty ended in another state."}}, "run_times": {"relaxation_and_ground_state": ["The learned potential PET-MAD, first guess at the structure, which DFT may not use (20 atoms): 14 s on 4 vCPUs (Intel Xeon).", "r²SCAN+rVV10 single point, 2 runs (20 atoms): 21 s (24 k-points) and 27 s (16 k-points, spin-polarised) on 4 vCPUs (AMD EPYC).", "r²SCAN+rVV10 single point (20 atoms, 84 k-points): 14 s on 16 vCPUs (AMD EPYC).", "r²SCAN+rVV10 relaxation (20 atoms, 36 k-points, 6 steps): 15 s on 16 vCPUs (AMD EPYC).", "r²SCAN+rVV10 single point with band energies, 3 runs (20 atoms, 48 k-points): from 12 s (bands at 18 k-points) to 26 s (bands at 83 k-points) on 16 vCPUs (AMD EPYC), summing to 57 s.", "r²SCAN+rVV10+SOC single point with band energies (20 atoms, 24 k-points, bands at 15 k-points): 42 s on 16 vCPUs (AMD EPYC).", "Together these used 38 vCPU-minutes."]}}